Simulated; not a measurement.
{"formula": "EuSnTeO6", "space_group": "P312", "property": "relaxed structure and formation energy", "method": {"name": "r²SCAN", "program": "dft", "known_error": "On oxides and halides in our tests, it missed measured formation enthalpies by 0.07 eV per atom and volumes by 1% on average. Its competing phases and elements may have used any of our builds. Put on one zero, their energies agreed within 0.13 meV per atom in nine of ten, but about one magnetic run in fifty ended in another state."}, "notes": ["A learned potential took the relaxation's first steps, and DFT finished it. No distortion of lower symmetry was looked for, except any that an order of spins or orbitals brings, so the crystal may be unstable against one.", "The values with spin–orbit coupling rest on a further run, with no atom moved and the spins started along c. All the others leave it out.", "The hull is built from a list of measured and predicted phases of these elements, in the same method. Most of those were relaxed by a learned potential and then loosely by DFT, which in a few left the potential's cell as it was.", "Our list of phases has no other structure of this formula, so none was compared.", "r²SCAN can make the volume of a compound of divalent Eu 5% too small.", "r²SCAN can choose the wrong magnetic order in a metal."], "caution": "Some of these results are doubtful; see the notes after them.", "structure": {"cell": {"a": 5.349, "c": 5.229}, "sites": [["Eu", "1a", 0, 0, 0], ["Sn", "1d", "1/3", "2/3", 0.5], ["Te", "1f", "2/3", "1/3", 0.5], ["O", "6l", 0.3803, 0.0163, 0.7109]], "relaxed_in": "r²SCAN", "before_relaxation": {"source": "a calculated one from the Alexandria database", "space_group": "P312", "cell": {"a": 5.411, "c": 5.272}, "sites": [["Eu", "1a", 0, 0, 0], ["Sn", "1d", "1/3", "2/3", 0.5], ["Te", "1f", "2/3", "1/3", 0.5], ["O", "6l", 0.3787, 0.0159, 0.7127]]}}, "values": {"formation_energy_eV_per_atom": -1.94, "energy_above_hull_meV_per_atom": 55, "cohesive_energy_eV_per_atom": 4.69, "band_gap_eV": 0.0, "states_at_fermi_level_per_eV_per_atom": null, "unenhanced_sommerfeld_coefficient_mJ_per_K2_per_mol_of_atoms": null, "density_g_per_cm3": 6.34, "volume_Å3_per_atom": 14.39, "magnetic_order": "antiferromagnetic", "kind_of_order_is_decided_in_this_method": false, "net_moment_μB_per_formula_unit": 0.0, "formation_energy_with_spin_orbit_eV_per_atom": -1.932, "band_gap_with_spin_orbit_eV": 0.0, "states_at_fermi_level_with_spin_orbit_per_eV_per_atom": null, "dimensions_of_bonding": 3, "is_polar": false, "nearest_neighbours_Å": {"Te–O": 1.96, "Sn–O": 2.07, "Eu–O": 2.5}, "neighbours": {"Eu": "6 O at 2.50 Å [EuO₆ octahedron, angles 87 to 95°]", "Sn": "6 O at 2.07 Å [SnO₆ octahedron, angles 77 to 95°]", "Te": "6 O at 1.96 Å [TeO₆ octahedron, angles 83 to 95°]", "O": "1 Te at 1.96 Å, 1 Sn at 2.07 Å (Te–O–Sn 100°) and 1 Eu at 2.50 Å"}, "lowest_mixture_of_other_formulas": [{"formula": "Eu2TeO6", "space_group": "P2_12_12_1", "share_of_atoms": 0.5, "formation_energy_eV_per_atom": -2.384, "structure_is_by_analogy": true}, {"formula": "SnO2", "space_group": "P4_2/mnm", "share_of_atoms": 0.278, "formation_energy_eV_per_atom": -1.869, "structure_is_from": "the Materials Project"}, {"formula": "SnTe3O8", "space_group": "Ia-3", "share_of_atoms": 0.222, "formation_energy_eV_per_atom": -1.276, "structure_is_from": "the Materials Project"}], "energy_above_that_mixture_meV_per_atom": 55}, "notes_on_the_results": {"notes": ["Through its 6 O, Eu shares corners with 6 Sn and 6 Te. Through its 6 O, Sn shares edges with 3 Te, and corners with 6 Eu. Through its 6 O, Te shares edges with 3 Sn, and corners with 6 Eu.", "The formation energy is relative to distorted bcc Eu (antiferromagnetic in r²SCAN), grey Sn, trigonal Te and O₂ molecules.", "The magnetic order is undecided, since the lowest states are too close to rank with confidence.", "Any gap is under 0.05 eV, as the valence and conduction bands touch or nearly do. r²SCAN puts europium's filled 4f states too high, which often closes a gap. In that functional the crystal's electrons nearly fill whole bands, so the real one may well be a semiconductor.", "No value is given for the states at the Fermi level or the Sommerfeld coefficient, since the states vary too steeply with energy there for an average to describe them."]}, "run_times": {"relaxation_and_ground_state": ["The learned potential PET-OMat, first guess at the structure, which DFT may not use (9 atoms): 7 s on 4 vCPUs (Intel Xeon).", "r²SCAN single point, 7 runs (9 atoms, spin-polarised): from 12 s (150 k-points, light settings) to 30 s (384 k-points, light settings) on 4 vCPUs, summing to 2.5 min.", "r²SCAN single point, 8 runs (spin-polarised): from 8 s (18 atoms, 144 k-points, light settings) to 3.1 min (36 atoms, 384 k-points) on 16 vCPUs, summing to 7.4 min.", "r²SCAN relaxation, 3 runs (9 atoms, spin-polarised): from 11 s (7×7×7 k-mesh, 5 steps) to 43 s (672 k-points, 5 steps) on 16 vCPUs, summing to 86 s.", "r²SCAN single point with band energies (18 atoms, 768 k-points, bands at 259 k-points, spin-polarised): 1.9 min on 16 vCPUs (AMD EPYC).", "r²SCAN single point with density of states (18 atoms, 72 k-points, 576-point k-mesh for the density of states, spin-polarised): 44 s on 16 vCPUs (AMD EPYC).", "r²SCAN+SOC single point with density of states (18 atoms, 72 k-points, 576-point k-mesh for the density of states): 2.5 min on 16 vCPUs (Intel Xeon).", "Together these used 3.9 vCPU-hours."]}}